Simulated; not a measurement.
{"formula": "C10H12Cl2CuO6", "space_group": "C2/c", "property": "band gap", "method": {"name": "HSE06, without phonons or spin–orbit coupling", "program": "dft", "known_error": "In our tests on nine magnetic oxides of copper, HSE06's gap was always wider than the measured one, by 1.4 eV on average."}, "notes": ["Whether the gap is direct is judged in the zone of the magnetic cell, which is twice as large as the crystal's primitive cell and folds its bands.", "The remaining notes are on the crystal's structure and ground state.", "r²SCAN binds monovalent Cu in oxides too weakly against divalent Cu and the metal, by about 0.1 eV for each Cu atom in our test against measurement. So it makes Cu₂O unstable against CuO and Cu, though the real one is stable. r²SCAN binds monovalent Cu in halides too weakly against divalent Cu and the metal, by 0.3 to 0.5 eV for each Cu atom in our tests against measurement. So it makes the real CuCl, CuBr and CuI unstable, and halides with less Cu too stable.", "r²SCAN+rVV10 can choose the wrong magnetic order, or give one to a crystal that really has none."], "structure": {"cell": {"a": 17.075, "b": 7.626, "c": 9.987, "beta": 108.81}, "sites": [["Cu", "4e", 0, 0.057, 0.25], ["H", "8f", 0.098, 0.0835, 0.0753], ["H", "8f", 0.129, 0.2166, 0.6567], ["H", "8f", 0.1948, 0.113, 0.8109], ["H", "8f", 0.2026, 0.0772, 0.5094], ["H", "8f", 0.2258, 0.3072, 0.3506], ["H", "8f", 0.2672, 0.0392, 0.1576], ["C", "8f", 0.0303, 0.2861, 0.8244], ["C", "8f", 0.0305, 0.3972, 0.3246], ["C", "8f", 0.0603, 0.4439, 0.8913], ["C", "8f", 0.1668, 0.0998, 0.6964], ["C", "8f", 0.2316, 0.0814, 0.6241], ["O", "8f", 0.0502, 0.1358, 0.8794], ["O", "8f", 0.05, 0.2483, 0.3799], ["O", "8f", 0.115, 0.0524, 0.1752], ["Cl", "8f", 0.1307, 0.4424, 0.0589]], "relaxed_in": "r²SCAN+rVV10", "starting_structure": "a measured one from the Crystallography Open Database"}, "values": {"band_gap_eV": 2.08, "gap_type": "direct", "least_direct_gap_eV": 2.08, "sizes_of_the_largest_moments_within_atomic_spheres_μB": {"Cu": 0.8}}, "ground_state": {"method": "r²SCAN+rVV10", "program": "dft", "energy_above_hull_meV_per_atom": 262, "band_gap_eV": 0.93, "magnetic_order": "antiferromagnetic"}, "notes_on_the_results": {"notes": ["The remaining notes are on the crystal's structure and ground state.", "Its volume ends 8% smaller than in the measured structure from which it began. The calculation leaves out thermal and zero-point expansion."]}, "run_times": {"this_property": ["HSE06 single point with band energies (124 atoms, 4 k-points, bands at 6 k-points, spin-polarised): 3.4 min on 32 vCPUs (AMD EPYC)."]}}